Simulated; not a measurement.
{"formula": "V2(OH)2BrCl", "space_group": "P3m1", "property": "effective masses", "method": {"name": "r²SCAN+U+rVV10 without spin–orbit coupling or phonons, as the bare bands' conductivity masses, averaged over each edge's carriers at 300 K", "program": "The DFT code and BoltzTraP2 26.3.1"}, "notes": ["A carrier's mass is the harmonic mean over directions.", "The distance to the next band is the least at one k-point, among the states within 0.1 eV of the edge.", "The masses are averaged over magnetic domains.", "The moments are held in their order, which a real crystal may have lost at 300 K. Another order, even of nearly the same energy, can halve or double a heavy mass.", "Values are capped at 50 mₑ. A heavier mass is only rough, and the interpolation's noise can make it far too light.", "These masses can depend strongly on the U, and with the same U two codes differed by a quarter in one of our tests. Real carriers in such a crystal may hop as small polarons, which are left out.", "The remaining notes are on the crystal's structure and ground state.", "In our tests on oxides, the gap in r²SCAN with a U missed measured ones by 0.5 eV on average, and was about as often too wide as too narrow.", "r²SCAN+U+rVV10 can choose the wrong magnetic order, or give one to a crystal that really has none."], "caution": "Some of these results are doubtful; see the notes after them.", "structure": {"cell": {"a": 3.438, "c": 10.718}, "sites": [["V", "1a", 0, 0, 0], ["V", "1b", "1/3", "2/3", 0.4854], ["O", "1c", "2/3", "1/3", 0.4019], ["O", "1c", "2/3", "1/3", 0.9168], ["H", "1c", "2/3", "1/3", 0.3117], ["H", "1c", "2/3", "1/3", 0.8266], ["Br", "1a", 0, 0, 0.6462], ["Cl", "1b", "1/3", "2/3", 0.1433]], "relaxed_in": "r²SCAN+U+rVV10 (U = 1 eV on V)", "starting_structure": "a calculated one from the Open Quantum Materials Database"}, "values": {"electron_mass_mₑ": 1.2, "electron_masses_by_direction_mₑ": {"in the ab plane": 1.1, "along c": 1.6}, "electron_density_of_states_mass_mₑ": 1.5, "effective_density_of_conduction_states_at_300_K_per_cm3": 4.7e+19, "distance_to_the_next_conduction_band_of_its_spin_eV": 0.25, "hole_mass_mₑ": 24, "hole_masses_by_direction_mₑ": {"in the ab plane": 16, "along c": "over 50"}, "hole_density_of_states_mass_mₑ": 16, "effective_density_of_valence_states_at_300_K_per_cm3": 1.5e+21, "distance_to_the_next_valence_band_of_its_spin_eV": 0.01}, "ground_state": {"method": "r²SCAN+U+rVV10", "program": "dft", "energy_above_hull_meV_per_atom": 70, "magnetic_order": "antiferromagnetic", "kind_of_order_is_decided_in_this_method": false}, "notes_on_the_results": {"notes": ["Holes: 16.0 mₑ in the ab plane and 630 along c, with a harmonic mean of 23.7. Their density-of-states mass, with all bands and valleys, is 15.5 mₑ. At the edge's own wavevector, the next band of its spin lies 0.12 eV lower. Among the states within 0.1 eV of the edge, that vertical distance falls to about 0.01 eV.", "The magnetic cell is twice as large as the crystal's primitive cell. That folds the bands, so the next band can be the same one, brought from another wavevector.", "The remaining notes are on the crystal's structure and ground state.", "The magnetic order is undecided, since the states that were compared may fill their orbitals differently.", "In its magnetic order, a distortion strains the crystal by up to 0.8% and shifts atoms by up to 0.03 Å, which is averaged out in the structure that is given."], "on_the_method": {"known_error": "We have no test on magnets or on bands as narrow as its holes', whose masses depend strongly on the functional and the U, and whose real carriers often hop as small polarons."}}, "run_times": {"this_property": ["r²SCAN+U+rVV10 single point with band energies, 6 runs (16 atoms, 180 k-points, spin-polarised): from 34 s (bands at 72 k-points) to 74 s (bands at 259 k-points) on 16 vCPUs (Intel Xeon), summing to 6.2 min.", "BoltzTraP2, band interpolation and Boltzmann transport (16 atoms, 16 bands, 635 irreducible k-points): 36 s on 4 vCPUs (Intel Xeon).", "Together these used 1.7 vCPU-hours."]}}